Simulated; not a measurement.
{"formula": "C10H10Cu2O12", "space_group": "P2_1/c", "property": "effective masses", "method": {"name": "r²SCAN+rVV10 without spin–orbit coupling or phonons, as the bare bands' conductivity masses, averaged over each edge's carriers at 300 K", "program": "The DFT code and BoltzTraP2 26.3.1"}, "notes": ["A carrier's mass is the harmonic mean over directions.", "The distance to the next band is the least at one k-point, among the states within 0.1 eV of the edge.", "The moments are held in their order, which a real crystal may have lost at 300 K. Another order, even of nearly the same energy, can halve or double a heavy mass.", "Values are capped at 50 mₑ. A heavier mass is only rough, and the interpolation's noise can make it far too light.", "Coordinates of k are in the reciprocal axes of the conventional cell.", "The remaining notes are on the crystal's structure and ground state.", "r²SCAN binds monovalent Cu in oxides too weakly against divalent Cu and the metal, by about 0.1 eV for each Cu atom in our test against measurement. So it makes Cu₂O unstable against CuO and Cu, though the real one is stable.", "Without a U, the gap in r²SCAN+rVV10 of a compound with moments on an open d shell can be several times too narrow.", "r²SCAN+rVV10 can choose the wrong magnetic order, or give one to a crystal that really has none."], "caution": "Some of these results are doubtful; see the notes after them.", "values": {"electron_mass_mₑ": 13, "electron_masses_by_direction_mₑ": {"at 5° from c": 4.9, "at 5° from the normal to the bc plane": 34, "along b": "over 50"}, "electron_density_of_states_mass_mₑ": 9.6, "effective_density_of_conduction_states_at_300_K_per_cm3": 7.4e+20, "conduction_bottom_at": "zone-boundary point k = (0.5, 0, 0)", "distance_to_the_next_conduction_band_of_its_spin_eV": 0.0, "hole_mass_mₑ": 32, "hole_masses_by_direction_mₑ": {"at 23° from [101]": 14, "at 10° from [10−1]": 49, "along b": "over 50"}, "hole_density_of_states_mass_mₑ": 17, "effective_density_of_valence_states_at_300_K_per_cm3": 1.7e+21, "valence_top_at": "near k = (0.26, 0.38, 0.27)", "distance_to_the_next_valence_band_of_its_spin_eV": 0.0}, "structure": {"cell": {"a": 5.084, "b": 16.351, "c": 8.766, "beta": 115.3}, "sites": [["Cu", "4e", 0.027, 0.1672, 0.3709], ["H", "4e", 0.0649, 0.093, 0.6334], ["H", "4e", -0.0274, 0.69, 0.8505], ["H", "4e", 0.3753, 0.0531, 0.5529], ["H", "4e", 0.3882, 0.602, 0.636], ["H", "4e", 0.4127, 0.613, 0.9839], ["C", "4e", 0.0612, 0.083, 0.0315], ["C", "4e", 0.1042, 0.1732, 0.0563], ["C", "4e", 0.2164, 0.5573, 0.5779], ["C", "4e", 0.2811, 0.0253, 0.1097], ["C", "4e", 0.4148, 0.5507, 0.2771], ["O", "4e", 0.1134, 0.2128, 0.9367], ["O", "4e", 0.0451, 0.6419, 0.926], ["O", "4e", 0.1044, 0.2074, 0.1865], ["O", "4e", 0.2365, 0.499, 0.1841], ["O", "4e", 0.3896, 0.0909, 0.47], ["O", "4e", 0.3571, 0.6257, 0.2839]], "relaxed_in": "r²SCAN+rVV10", "starting_structure": "a measured one from the Crystallography Open Database"}, "ground_state": {"method": "r²SCAN+rVV10", "program": "dft", "energy_above_hull_meV_per_atom": 126, "magnetic_order": "antiferromagnetic", "kind_of_order_is_decided_in_this_method": false}, "notes_on_the_results": {"notes": ["Electrons, whose edge lies at the zone-boundary point k = (0.5, 0, 0): 4.93 mₑ at 5° from c, 34.4 at 5° from the normal to the bc plane and 12000 along b, with a harmonic mean of 12.9. Their density-of-states mass, with all bands and valleys, is 9.57 mₑ. At the edge's own wavevector, the next band of its spin lies 0.03 eV higher. Among the states within 0.1 eV of the edge, that vertical distance falls to zero.", "The valence band comes within 0.02 eV of its top at the zone-boundary point k = (0.5, 0, 0) too.", "Holes, whose edge lies at a point near k = (0.26, 0.38, 0.27): 14.0 mₑ at 23° from [101], 49.3 at 10° from [10−1] and over 770 along b, with a harmonic mean of 32.3. Their band comes within 0.02 eV of that edge at the zone-boundary point k = (0.5, 0, 0), where the gap counts as direct. Their density-of-states mass, with all bands and valleys, is 16.8 mₑ. At the edge's own wavevector, the next band of its spin lies 0.08 eV lower. Among the states within 0.1 eV of the edge, that vertical distance falls to zero.", "HSE06 puts the conduction bottom at zone-boundary point k = (0.5, 0.5, 0), so the electrons' masses may differ from these.", "HSE06 puts the valence top at zone-boundary point k = (0.5, 0.5, 0), so the holes' masses may differ from these.", "The gap of these bands, 1.51 eV, is well under HSE06's, 3.74, but HSE06 can overstate the gaps of such compounds, so either may be the nearer.", "The remaining notes are on the crystal's structure and ground state.", "The magnetic order is undecided, since the lowest states are too close to rank with confidence."], "on_the_method": {"known_error": "We have no test on magnets or on bands as narrow as its electrons' and holes', whose masses depend strongly on the functional, and whose real carriers often hop as small polarons."}}, "run_times": {"this_property": ["r²SCAN+rVV10 single point with band energies, 5 runs (68 atoms, 72 k-points, spin-polarised): from 1.7 min (bands at 1 k-point) to 11 min (bands at 320 k-points) on 16 vCPUs (AMD EPYC), summing to 31 min.", "BoltzTraP2, band interpolation and Boltzmann transport (68 atoms, 16 bands, 197 irreducible k-points): 5 s on 4 vCPUs (AMD EPYC).", "Together these used 8.4 vCPU-hours."]}}